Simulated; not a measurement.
{"material": "amorphous SiO₂/largely crystalline HfO₂ with an oxide layer of 50% La and 50% Mo", "family": "dipole layers between amorphous silica and largely crystalline hafnia", "design": {"dopant": "La", "codopant": "Mo", "share": 50}, "added_cations_1e14_per_cm2": {"La": 3.63, "Mo": 3.63}, "method": "Learned potentials made this structure. NEP89 quenched the two films, and PET-MAD relaxed them, and then, with every mass set to 25 u, melted the middle of the stack at 5000 K, held it at 3200 K for 4.5 ps, cooled it to 1400 K in 9 ps and then to 100 K, and relaxed it. r²SCAN at 500 eV (PAW, Γ point, dipole correction) then relaxed it for up to 12 steps, towards 0.12 eV/Å. Atoms tagged 0 stayed where the potentials put them, and those tagged 2 moved as one body. The undoped stacks' and crystalline oxides' values were calculated beforehand in the DFT code, with the same PAW files. A threshold shift is the vacuum step of a blank, which is the same stack with a layer of HfO₂, less this stack's.", "check_against_measurements": "This method missed its check: for six elements, differences between mean shifts were 0.32 V off, where 0.25 was allowed and predicting no change gives 0.44. That supports a large change's direction, and not its size. The other quantities are unchecked. No measured shift was compared for Mo.", "limits": "There is no silicon channel, gate metal or fixed charge, and the layer was put at the interface by hand. The potentials have no explicit long-range electrostatics. PET-MAD's energies favour large dipoles more than r²SCAN's do, so it probably exaggerates differences between layers. The slab's free faces can set its gap. The melt's height is fixed by an assumed volume for each oxide, which the added thickness mostly repeats.", "note": "This is one small glass. Its step scatters from glass to glass by 0.6 to 1.2 V, depending on the layer, so only the mean of many is a prediction. A state's shares are as the DFT code divides it among the atoms, and another division would give other shares.", "zero_of_the_shifts": "The blank only adds HfO₂ to HfO₂, which should shift nothing, yet its vacuum step lies 0.26 ± 0.05 V from that of the stack with no layer, for an unknown cause. So the zero of these shifts is unsure by about that much, and those from the blank were mostly more negative than the measured ones.", "threshold_shift_of_all_cells_V": {"mean": -0.446, "standard_error": 0.066, "cells": 127, "mean_from_the_stack_with_no_layer": -0.179}, "r2SCAN": {"vacuum_step_hafnia_less_silica_eV": -0.401, "slab_gap_eV": 3.518, "highest_filled_state_shares": {"O": 0.94, "Si": 0.01, "Hf": 0.01, "Mo": 0.01, "La": 0.02}, "lowest_empty_state_shares": {"O": 0.39, "Si": 0.0, "Hf": 0.03, "Mo": 0.5, "La": 0.07}, "threshold_shift_V": -0.567, "largest_force_left_eV_per_angstrom": 0.095, "dopants": {"La": {"effective_coordination_number": 5.58, "oxygen_bond_angstrom": 2.408, "share_of_its_oxygens_on_Si": 0.21, "share_of_its_oxygens_on_Hf": 0.46}, "Mo": {"effective_coordination_number": 3.99, "oxygen_bond_angstrom": 1.783, "share_of_its_oxygens_on_Si": 0.0, "share_of_its_oxygens_on_Hf": 0.35}}, "Si_O_Si_bridges": 46, "oxygens_on_one_Si": 4, "O_O_bonds": 0}, "structure_from_the_learned_potentials": {"cell_angstrom": [10.5, 10.5, 30.0], "elements": "O O O Si O O Si O O Si Si Si O O Si Si O Si O Si O Si Si Si O O Si O Si O O O Si Si O O Si O O Si O O Si O O O O O O O O O O Si O Si Si O O Si O O O O O O O O Si O O O O Hf Hf O O O O O O O O Hf Hf O O Hf O O O Hf O O O O Hf Hf O O O O Hf O Hf O O O Hf O Hf Hf O O O O O Hf Hf Hf O O O Hf Hf O O Hf O Hf O O O Hf O Hf O O O O Hf O Hf O Mo O Mo O O O O La O Mo O O O O O La Mo O O O La La O O O O", "tags": "01101111001111000100001000001101110101111011110100001100111001111000101021211221222121121211111111222211122221221211122112212211122222112112221111111111111111111111111111", "positions_angstrom": [[9.99, 1.163, 5.304], [6.832, 1.271, 10.845], [4.372, 7.487, 10.727], [6.334, 0.602, 7.094], [10.115, 8.361, 9.288], [0.016, 4.153, 12.551], [8.952, 4.029, 13.198], [10.324, 9.593, 11.596], [8.33, 4.993, 7.797], [7.31, 4.896, 9.061], [0.133, 1.686, 9.216], [4.036, 8.586, 9.633], [7.961, 9.42, 10.514], [0.407, 2.804, 10.35], [10.016, 8.405, 7.685], [2.273, 7.023, 6.914], [2.165, 5.665, 6.016], [7.733, 6.468, 11.579], [5.89, 4.426, 8.38], [10.462, 2.546, 6.094], [2.137, 4.033, 8.086], [7.879, 7.685, 5.871], [4.053, 4.257, 11.565], [8.198, 4.75, 6.18], [9.816, 9.944, 7.184], [5.176, 10.099, 6.542], [4.969, 8.501, 6.764], [7.59, 0.715, 6.076], [6.956, 2.825, 11.342], [7.315, 6.174, 10.015], [8.616, 7.689, 7.309], [5.393, 3.289, 11.694], [1.078, 3.88, 11.342], [9.389, 8.668, 10.698], [2.608, 6.528, 8.439], [7.616, 3.66, 10.11], [9.007, 10.452, 5.859], [2.607, 3.498, 11.903], [3.846, 4.72, 10.019], [7.75, 0.366, 9.84], [2.125, 10.173, 12.024], [3.49, 7.952, 6.32], [4.853, 7.107, 12.234], [9.084, 7.328, 11.522], [9.197, 1.032, 9.58], [1.258, 7.77, 13.0], [8.546, 9.016, 5.107], [0.234, 9.865, 14.236], [6.987, 0.029, 8.459], [0.841, 7.789, 6.964], [8.214, 6.169, 5.337], [1.482, 3.083, 5.733], [6.465, 7.199, 12.201], [0.822, 9.3, 12.871], [6.249, 7.796, 6.026], [5.566, 3.624, 6.982], [2.484, 5.136, 9.241], [8.11, 5.24, 12.523], [1.407, 0.675, 9.499], [2.477, 4.132, 6.501], [10.492, 2.224, 7.676], [8.011, 2.795, 12.607], [4.051, 10.17, 10.34], [2.394, 8.777, 9.496], [4.303, 5.581, 12.478], [5.664, 2.043, 7.294], [4.088, 3.887, 6.353], [4.992, 8.235, 8.353], [2.322, 10.166, 10.369], [6.736, 4.058, 5.933], [1.325, 5.186, 10.386], [9.41, 3.754, 5.75], [3.623, 0.413, 22.879], [8.979, 0.298, 20.661], [2.211, 5.67, 23.364], [6.334, 6.976, 17.378], [2.365, 9.179, 21.238], [8.832, 2.171, 24.843], [8.834, 9.167, 24.844], [2.748, 5.66, 21.175], [1.096, 0.42, 23.078], [6.347, 3.921, 23.079], [0.774, 9.171, 24.89], [6.808, 5.707, 18.977], [10.128, 0.419, 24.471], [10.334, 4.272, 19.006], [8.135, 2.145, 16.34], [2.212, 9.169, 23.364], [0.914, 1.841, 14.987], [8.833, 5.671, 24.846], [7.501, 0.577, 19.295], [9.122, 3.955, 20.73], [7.706, 2.291, 21.243], [1.387, 9.348, 17.257], [7.898, 3.705, 18.972], [2.213, 0.498, 19.294], [3.818, 7.592, 20.731], [9.303, 3.864, 17.019], [8.875, 7.414, 22.886], [3.582, 9.167, 24.837], [8.876, 0.415, 22.888], [0.773, 2.17, 24.892], [1.063, 9.132, 19.466], [2.496, 7.428, 19.252], [1.211, 5.733, 19.648], [6.348, 0.422, 23.078], [3.622, 3.917, 22.88], [1.094, 3.92, 23.076], [4.875, 7.42, 24.465], [7.774, 5.552, 21.057], [7.463, 9.171, 23.371], [2.21, 2.171, 23.363], [7.754, 9.141, 21.225], [6.021, 2.17, 24.892], [4.28, 9.115, 17.382], [7.315, 7.122, 14.766], [8.19, 5.478, 17.239], [4.875, 0.419, 24.464], [10.128, 3.919, 24.47], [1.1, 2.234, 19.167], [2.419, 2.229, 21.253], [1.097, 7.419, 23.078], [6.348, 7.421, 23.08], [3.745, 3.788, 20.729], [4.875, 3.919, 24.465], [6.022, 5.669, 24.893], [5.836, 0.948, 14.766], [6.503, 2.311, 19.552], [10.265, 9.17, 21.043], [7.462, 2.171, 23.37], [3.58, 2.168, 24.834], [3.582, 5.671, 24.835], [0.775, 5.668, 24.89], [10.127, 7.419, 24.47], [5.678, 1.69, 17.687], [9.124, 7.439, 20.801], [3.624, 7.415, 22.879], [4.865, 1.934, 20.652], [10.199, 2.118, 20.593], [8.872, 3.918, 22.888], [7.462, 5.67, 23.372], [6.022, 9.172, 24.892], [3.527, 0.422, 20.81], [9.759, 7.18, 15.975], [7.96, 7.286, 16.309], [2.444, 4.199, 14.684], [2.905, 8.942, 16.345], [2.338, 3.918, 19.304], [2.686, 7.299, 15.794], [0.642, 4.588, 16.521], [5.396, 4.182, 19.604], [6.402, 9.025, 18.741], [5.831, 3.649, 15.642], [1.706, 3.122, 15.87], [0.109, 2.194, 17.431], [7.967, 7.362, 19.225], [4.756, 9.423, 20.38], [2.834, 2.472, 17.019], [0.036, 7.354, 19.238], [4.417, 10.406, 13.11], [6.321, 2.088, 16.05], [4.401, 8.257, 13.241], [5.386, 6.844, 19.907], [9.186, 4.163, 14.769], [0.885, 6.18, 14.581], [9.955, 0.07, 16.304], [7.958, 9.101, 16.733], [3.124, 10.071, 14.992], [10.403, 5.632, 21.158], [10.103, 10.462, 18.908]]}, "structure_after_r2SCAN": {"cell_angstrom": [10.5, 10.5, 30.0], "elements": "O O O Si O O Si O O Si Si Si O O Si Si O Si O Si O Si Si Si O O Si O Si O O O Si Si O O Si O O Si O O Si O O O O O O O O O O Si O Si Si O O Si O O O O O O O O Si O O O O Hf Hf O O O O O O O O Hf Hf O O Hf O O O Hf O O O O Hf Hf O O O O Hf O Hf O O O Hf O Hf Hf O O O O O Hf Hf Hf O O O Hf Hf O O Hf O Hf O O O Hf O Hf O O O O Hf O Hf O Mo O Mo O O O O La O Mo O O O O O La Mo O O O La La O O O O", "tags": "01101111001111000100001000001101110101111011110100001100111001111000101021211221222121121211111111222211122221221211122112212211122222112112221111111111111111111111111111", "positions_angstrom": [[9.99, 1.163, 5.304], [6.834, 1.277, 10.84], [4.304, 7.503, 10.697], [6.334, 0.602, 7.094], [10.121, 8.351, 9.28], [0.03, 4.208, 12.469], [8.978, 4.088, 13.089], [10.372, 9.69, 11.507], [8.33, 4.993, 7.797], [7.31, 4.896, 9.061], [0.139, 1.695, 9.202], [4.02, 8.593, 9.595], [7.986, 9.441, 10.512], [0.422, 2.788, 10.345], [10.016, 8.405, 7.685], [2.273, 7.023, 6.914], [2.165, 5.665, 6.016], [7.745, 6.521, 11.525], [5.89, 4.426, 8.38], [10.462, 2.546, 6.094], [2.137, 4.033, 8.086], [7.879, 7.685, 5.871], [4.075, 4.28, 11.546], [8.198, 4.75, 6.18], [9.816, 9.944, 7.184], [5.176, 10.099, 6.542], [4.969, 8.501, 6.764], [7.59, 0.715, 6.076], [6.977, 2.841, 11.329], [7.367, 6.207, 9.955], [8.616, 7.689, 7.309], [5.417, 3.307, 11.675], [1.108, 3.875, 11.308], [9.424, 8.704, 10.694], [2.608, 6.528, 8.439], [7.623, 3.652, 10.079], [9.007, 10.452, 5.859], [2.64, 3.486, 11.836], [3.874, 4.733, 9.994], [7.76, 0.377, 9.832], [2.213, 10.329, 11.862], [3.49, 7.952, 6.32], [4.844, 7.15, 12.189], [9.102, 7.379, 11.535], [9.2, 1.049, 9.559], [1.452, 7.877, 12.659], [8.546, 9.016, 5.107], [0.488, 9.897, 14.094], [6.987, 0.029, 8.459], [0.841, 7.789, 6.964], [8.214, 6.169, 5.337], [1.482, 3.083, 5.733], [6.445, 7.232, 12.08], [0.99, 9.4, 12.682], [6.249, 7.796, 6.026], [5.566, 3.624, 6.982], [2.504, 5.135, 9.235], [8.079, 5.234, 12.39], [1.451, 0.724, 9.356], [2.477, 4.132, 6.501], [10.492, 2.224, 7.676], [8.065, 2.803, 12.558], [4.103, 10.208, 10.18], [2.393, 8.823, 9.418], [4.315, 5.616, 12.439], [5.664, 2.043, 7.294], [4.088, 3.887, 6.353], [4.992, 8.235, 8.353], [2.382, 10.248, 10.228], [6.736, 4.058, 5.933], [1.339, 5.186, 10.361], [9.41, 3.754, 5.75], [3.867, 0.681, 22.473], [9.213, 0.578, 20.279], [2.455, 5.938, 22.958], [6.542, 7.249, 16.973], [2.601, 9.449, 20.842], [9.075, 2.439, 24.437], [9.077, 9.435, 24.438], [2.983, 5.922, 20.767], [1.34, 0.688, 22.672], [6.591, 4.19, 22.673], [1.018, 9.439, 24.484], [7.021, 5.965, 18.588], [10.371, 0.688, 24.064], [10.553, 4.532, 18.65], [8.278, 2.275, 16.099], [2.456, 9.438, 22.958], [0.986, 2.063, 14.601], [9.076, 5.94, 24.44], [7.756, 0.848, 18.894], [9.357, 4.219, 20.346], [7.93, 2.555, 20.845], [1.582, 9.58, 16.948], [8.127, 3.94, 18.587], [2.481, 0.748, 18.9], [4.05, 7.855, 20.334], [9.432, 4.075, 16.746], [9.119, 7.682, 22.48], [3.826, 9.436, 24.431], [9.119, 0.683, 22.481], [1.017, 2.439, 24.485], [1.309, 9.391, 19.117], [2.736, 7.696, 18.858], [1.435, 5.99, 19.26], [6.592, 0.69, 22.672], [3.866, 4.185, 22.474], [1.338, 4.188, 22.67], [5.119, 7.688, 24.059], [8.002, 5.821, 20.644], [7.707, 9.439, 22.965], [2.454, 2.439, 22.957], [7.985, 9.408, 20.813], [6.265, 2.438, 24.486], [4.495, 9.378, 17.063], [7.633, 7.381, 14.384], [8.368, 5.733, 16.9], [5.118, 0.687, 24.058], [10.371, 4.187, 24.064], [1.34, 2.452, 18.813], [2.644, 2.492, 20.836], [1.34, 7.687, 22.671], [6.592, 7.69, 22.674], [3.968, 4.054, 20.314], [5.119, 4.188, 24.058], [6.266, 5.938, 24.486], [6.04, 1.08, 14.44], [6.727, 2.559, 19.166], [10.491, 9.441, 20.662], [7.706, 2.439, 22.964], [3.824, 2.436, 24.428], [3.826, 5.939, 24.429], [1.019, 5.937, 24.484], [10.371, 7.687, 24.063], [5.807, 1.873, 17.361], [9.35, 7.708, 20.394], [3.868, 7.684, 22.473], [5.101, 2.211, 20.282], [10.431, 2.396, 20.241], [9.116, 4.186, 22.481], [7.706, 5.939, 22.966], [6.265, 9.44, 24.485], [3.784, 0.687, 20.412], [9.986, 7.377, 15.734], [8.184, 7.542, 15.965], [2.594, 4.378, 14.414], [3.106, 9.198, 16.052], [2.569, 4.17, 18.894], [2.915, 7.546, 15.507], [0.785, 4.793, 16.177], [5.622, 4.436, 19.192], [6.628, 9.289, 18.381], [6.029, 3.794, 15.298], [1.806, 3.283, 15.556], [0.306, 2.452, 17.077], [8.209, 7.627, 18.805], [4.996, 9.678, 20.02], [2.944, 2.573, 16.661], [0.275, 7.626, 18.866], [4.632, 10.494, 12.878], [6.492, 2.231, 15.736], [4.453, 8.337, 13.166], [5.614, 7.114, 19.508], [9.183, 4.274, 14.641], [1.133, 6.41, 14.369], [10.126, 0.319, 16.027], [8.178, 9.362, 16.368], [3.295, 10.352, 14.713], [10.64, 5.901, 20.775], [10.396, 10.802, 18.574]]}, "run_times": ["melt and quench of 2 cells with the learned potential PET-MAD, 64 runs (170 atoms): 2,538 to 6,444 s each on 4 vCPUs (AMD EPYC, Intel Xeon).", "r²SCAN relaxation, 128 runs (170 atoms): 143 to 1,009 s each on 16 vCPUs (AMD EPYC, Intel Xeon).", "HSE06 single point, 4 runs (170 atoms): 505 to 1,265 s each on 16 vCPUs (AMD EPYC, Intel Xeon)."]}